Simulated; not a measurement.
{"formula": "Sc2PtGe", "space_group": "P2_1/m", "property": "optical response and colour of a metal", "method": {"name": "r²SCAN", "program": "dft", "known_error": "In our tests on 21 metals, its reflectance near 633 nm missed the measured one by 4 percentage points in the median, but by 19 to 28 in copper, TiN and AuAl₂, and in an earlier test by 38 in VN."}, "notes": ["The spectrum is that of independent particles, without local fields or spin–orbit coupling. The free electrons' damping isn't calculated, but taken as 0.1 eV. The transitions between bands are smeared by 0.1 eV, and their lifetimes, which would smooth peaks and dips, are left out.", "A reflectance is a flat surface's at normal incidence, and the colour is that of its mirror reflection in daylight. They and ε are means over polarisations. The film is free-standing and has that mean ε, and the sunlight is AM1.5G. The sphere is far smaller than the wavelength, and a value for a range is a mean over photon energy.", "The lowest plasmon is taken as the first energy at which ε₁ rises through zero with an ε₂ under 2, or under 5 if that zero is sharp. The strongest peak of energy loss can lie far higher. Over 8 eV ε₁ often grazes zero, so the plasmon can be many eV wide, and another zero could have counted. Its energy hasn't been tested against measurement."], "values": {"unscreened_plasma_energy_of_free_electrons_eV": 2.08, "least_unscreened_plasma_energy_over_polarisations_eV": 0.81, "polarisation_of_plasmon_and_onset": "in the direction in which the crystal conducts best", "lowest_plasmon_eV": 13.84, "interband_onset_eV": null, "reflectance_percent": {"450 nm": 43, "550 nm": 51, "633 nm": 53, "650 nm": 54}, "permittivity_at_633_nm": {"ε1": 1.5, "ε2": 20}, "interband_ε2": {"0.5 eV": 34, "0.75 eV": 32, "1 eV": 40, "1.25 eV": 30, "1.5 eV": 26, "2 eV": 20, "3 eV": 11, "5 eV": 11}, "colour_CIELAB": {"L*": 77, "a*": -1, "b*": 7, "C*": 8}, "sunlight_absorbed_by_an_opaque_piece_percent": 45, "daylight_through_a_10_nm_film_percent": 26, "width_of_hyperbolic_range_eV": 0.0, "absorption_of_a_small_sphere_in_water_um2_per_um3": {"400 to 700 nm": 18, "700 to 1350 nm": 4.3}, "mean_interband_ε2_from_800_to_2500_nm": 32}, "structure": {"cell": {"a": 5.446, "b": 4.182, "c": 7.156, "beta": 110.39}, "sites": [["Sc", "2e", 0.2041, 0.25, 0.4401], ["Sc", "2e", 0.2291, 0.25, 0.9139], ["Pt", "2e", 0.6489, 0.25, 0.2922], ["Ge", "2e", 0.6855, 0.25, 0.7912]], "relaxed_in": "r²SCAN", "starting_structure": "a calculated one from the Open Quantum Materials Database"}, "ground_state": {"method": "r²SCAN", "program": "dft", "energy_above_hull_meV_per_atom": 0, "magnetic_order": "none"}, "notes_on_the_results": {"notes": ["The free electrons' plasma energy is 2.08 eV (3.3 along c, 1.2 along b and 0.8 perpendicular to the bc plane). The plasmon is given for light polarised in the direction in which the crystal conducts best. That polarisation's ε₁ first rises through zero at 2.56 eV, but with an ε₂ of 9.7 that is too damped to count as a plasmon. The lowest zero that is sharp, or has little loss, is the plasmon at 13.84 eV.", "Up to 8 eV, the mean ε₂ of the transitions between bands has local peaks of 40 at 1.0 eV and 13 at 4.3 eV. For light polarised in the direction in which the crystal conducts best, the ε₂ of the transitions between bands is already over 1 at 0.3 eV, the lowest energy that is looked at, so no onset is given. A clear window, in which it stays under 1 just above the plasmon, is looked for only where the plasmon lies under 5 eV.", "At 633 nm, by axis, ε is −3.0 + 12i at 3° from c, 1.8 + 28i along b and 5.7 + 21i nearly perpendicular to the bc plane. Depending on the polarisation, the reflectance runs from 51 to 58%, a contrast of 8 points by the unrounded values.", "The absorption of a small sphere of it in water has no strong, clear peak between 0.5 and 5 eV, but rises to 48 μm² per μm³ by 5 eV. The sphere's plasmon needs ε₁ near −3.5 and a small ε₂.", "From 0.3 eV, the lowest energy that is looked at, to 2.84 eV, ε₁ is negative for one polarisation and positive for another, and that is the widest of several such stretches. But to count as hyperbolic it has to be larger in size than ε₂ in both, and no such range is 0.05 eV wide. Within that stretch it comes nearest at 1.12 eV, where ε is −32 + 38i at 3° from c and 29 + 34i nearly perpendicular to the bc plane."]}, "run_times": {"this_property": ["r²SCAN single point with independent-particle optics (8 atoms, 420 k-points, 75 empty bands, k·p interpolation between the k-points): 58 min on 4 vCPUs (AMD EPYC)."]}}